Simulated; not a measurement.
{"formula": "AsTeS2", "space_group": "P1", "property": "point defect", "of": {"defect": "As vacancy", "site_is_one_of": [["As", "1a", 0, 0, 0], ["As", "1a", 0.5466, 0.5729, 0.9032]]}, "method": {"name": "r²SCAN+rVV10 supercell at one k-point, searched from several starting structures in PBEsol, corrected for its size, and set against HSE06's band edges", "program": "VASP 6.6.1, with our DFT code for the band edges and the permittivity, and pydefect 0.10.1 for the correction"}, "notes": ["Charges from +3 to −1 were calculated, in a supercell of 48 atoms whose images lie 11.9 Å apart. There, at one mean-value k-point, away from Γ, VASP relaxed twelve defect structures with PBEsol, and then, with r²SCAN+rVV10, the best at each charge that the defect held. A relaxation stops, often at its first step in the second functional, once it is predicted to gain under 4 meV more in the first or 8 meV in the second, and that gain is counted. One that runs out of steps may have up to 50 meV left. The size correction (after Kumagai and Oba) uses a static permittivity of 7.4 to 11.5 by axis.", "Only the nearest neighbours are listed, so longer bonds may be left out.", "The remaining notes are on the crystal's structure and ground state.", "Without spin–orbit coupling, a narrow gap in r²SCAN+rVV10 of a compound of Sb, Te, Hg or Tl can be too wide as well as too narrow."], "caution": "Some of these results are doubtful; see the notes after them.", "values": {"stable_charges": null, "transition_levels": null, "formation_energy_with_fermi_level_at_valence_band_top_eV": null, "formation_energy_with_fermi_level_in_mid_gap_eV": null}, "structure": {"cell": {"a": 4.69, "b": 5.939, "c": 8.719, "alpha": 89.66, "beta": 103.19, "gamma": 80.17}, "sites": [["As", "1a", 0, 0, 0], ["As", "1a", 0.5466, 0.5729, 0.9032], ["Te", "1a", 0.1505, 0.0388, 0.4336], ["Te", "1a", 0.3268, 0.5675, 0.4662], ["S", "1a", 0.1591, 0.5255, 0.7042], ["S", "1a", 0.2487, 0.6364, 0.0786], ["S", "1a", 0.58, 0.9339, 0.8266], ["S", "1a", 0.7599, 0.0536, 0.1997]], "relaxed_in": "r²SCAN+rVV10", "starting_structure": "a calculated one from the Alexandria database"}, "ground_state": {"method": "r²SCAN+rVV10", "program": "our DFT code", "energy_above_hull_meV_per_atom": 63, "magnetic_order": "none"}, "notes_on_the_results": {"notes": ["The band edges are HSE06's, by our DFT code, 1.5 eV apart. Aligned by the mean electrostatic potential, HSE06's valence-band top lies 0.25 eV below r²SCAN+rVV10's, and its conduction-band bottom 0.22 eV above r²SCAN+rVV10's, whose gap is 1.03 eV with the supercell's settings. These values leave out spin–orbit coupling, which hardly changes the ground state's gap. Unless it is said below, a deep level stays put while those edges move, so its depth changes by that edge's shift.", "The defect's levels aren't settled, since at a charge of +3, +1 and 0 the whole cell rearranged. Started from the same rearrangement, the perfect supercell gains nothing that matters in PBEsol, so the rearrangement is the defect's own, and reaches too far for this cell.", "The study goes on without counting those runs of the defect, so none of the numbers below is settled. That leaves no calculated state at a charge of +3, +1 and 0, though one there may be stable. It may lie far lower, so any formation energy below may be far too high, and any charge beyond those that were calculated is a guess. As the Fermi level rises through the gap, the defect's charge goes from 0 to −1. (0/−1) isn't settled: at a charge of 0, a state that holds its hole may be missing. It isn't known whether the defect can turn positive.", "At a charge of −1, one S atom nearby moves 1.4 Å towards the site, and then has 1 S at 2.03 Å, and 4 atoms have between them formed 1 S–S bond of 2.03 Å and 1 S–Te bond of 2.71 Å.", "Formation energy, not settled: 0.79 eV with the Fermi level in mid-gap (1.46 eV or less at the valence-band top and 0.04 eV at the conduction-band bottom), under the conditions of growth that favour the defect most, with a chemical potential, counted from the element at 0 K, of −0.43 eV for As, in equilibrium with elemental S and solid As₂S₃ from the Materials Project. These energies put the crystal 63 meV per atom above its competing phases of other formulas, so it is taken as level with them, which narrows the chemical potentials' range or fixes them.", "At a charge of +3, +1, 0 and −1 at least one starting structure didn't settle, or rearranged the whole cell, and is left out. It didn't settle on every site, so a lower one may have been missed.", "These further numbers aren't settled. States at a charge of +3 and +1 aren't counted, since the whole cell rearranged. If they are counted, then by r²SCAN+rVV10's own states, at +3, +1 and −1, (+1/−1) lies 0.57 eV above the valence-band top, and the uncounted state at a charge of +3 misses being stable by 0.15 eV. With a calculated band mass of 0.56 free-electron masses, a hydrogen-like model would bind the hole at a charge of 0 by roughly 0.089 eV.", "The remaining notes are on the crystal's structure and ground state.", "The crystal's relaxation moved far from the starting structure.", "Started from a learned potential's guess instead, DFT relaxes the crystal into another form, with space group P1 and 29.14 Å³ per atom, which is 13 meV per atom lower, and which the energy above the hull doesn't count."], "on_the_method": {"known_error": "This sort of defect wasn't checked systematically, but donors' levels deeper than 0.1 eV were 0.4 eV from measured ones on average, and anion vacancies' 0.6 eV; formation energies were 0.5 eV off for Schottky and Frenkel pairs, nearly all in halides, and a like calculation of neutral oxygen vacancies was 0.8 eV off."}}, "run_times": {"this_property": ["Our DFT code, r²SCAN single point, 2 runs (8 atoms): 9 s (48 k-points) and 33 s (192 k-points) on 4 vCPUs.", "Our DFT code, r²SCAN single point with band energies, 3 runs (8 atoms, 48 k-points): from 29 s (bands at 66 k-points) to 62 s (bands at 173 k-points) on 4 vCPUs, summing to 2.3 min.", "Our DFT code, HSE06 single point with band energies (8 atoms, 72 k-points, bands at 4 k-points): 4.7 min on 16 vCPUs (AMD EPYC).", "Our DFT code, r²SCAN single point with band energies (8 atoms, 90 k-points, bands at 4 k-points): 15 s on 4 vCPUs (Intel Xeon 6975P-C).", "Our DFT code, r²SCAN DFPT Γ-point phonons, permittivity and Born charges with their ground state (8 atoms, 108 k-points, 320-point k-mesh for the density and further k-points of its own for the field's response): 10 s on one H100 GPU.", "pydefect, finite-size charge corrections, 13 runs: 1 to 3 s each on 4 vCPUs, summing to 26 s.", "Its runs, timed or not, include those on the perfect crystal, and any on an element, but not those behind its hull of competing phases."]}}